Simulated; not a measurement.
{"formula": "CrP2", "space_group": "C2/m", "property": "electron–phonon coupling and superconductivity", "method": {"name": "Harmonic phonons and their coupling to the electrons by linear response in r²SCAN, without spin–orbit coupling, and then the isotropic Eliashberg equations, with an assumed μ* of 0.13, the conventional value (arXiv:cond-mat/9604124), which we take at the phonons' root mean square energy", "program": "dft", "known_error": "In our tests on 39 superconductors it gave 0.3 to 5.5 times the measured transition temperature, and typically 1.3 times, on 20 its λ was typically 1.5 times the value inferred from experiment, and a few metals that hardly superconduct, or don't, got transitions of up to 12 K."}, "notes": ["The mesh of phonons stands for a supercell 11 Å wide. The electrons' smearing of 0.4 eV, with which the phonons were calculated, can hide a weak charge-density wave. For the sums over the Fermi surface, the phonons and their coupling were interpolated onto a much denser mesh.", "With an eighth of the points on the mesh for the Fermi surface, λ comes out within 1%. The full mesh's density of states is within 3% of the converged one. The phonons' own mesh wasn't refined. At q = (0, 0, 0.5), q = (0.5, 0.5, 0) and q = (1, 0, −0.5) in the reciprocal axes of the cell that is given, where a distortion would double the primitive cell, the phonons are merely interpolated, so an instability there could be missed.", "A transition temperature of zero means that none was found down to 0.1 K.", "The remaining notes are on the crystal's structure and ground state.", "The measured crystal that matches it was made under high pressure, and may be only metastable at normal pressure.", "A real form can lie above another if it is made at high pressure or temperature. DFT can also misrank two forms, as r²SCAN puts rutile above anatase, and hcp Co above bcc.", "r²SCAN puts the magnetic metals Cr, Fe and Co too low in energy beside many of their compounds, so one that has been made can seem unstable, most of all where that element is among its competing phases."], "caution": "The crystal's structure or ground state is in some doubt; see the notes after the results.", "values": {"electron_phonon_coupling_lambda": 0.21, "lambda_by_the_element_that_moves": {"Cr": 0.07, "P": 0.14}, "three_lowest_branches_share_of_lambda_percent": 36, "most_strongly_coupled_share_of_the_zone_that_gives_half_of_lambda_percent": 26, "superconducting_temperature_K": 0.0, "superconducting_temperature_at_other_mu_star_K": {"0.10": 0, "0.16": 0}, "superconducting_temperature_anisotropic_K": 0.0, "sommerfeld_coefficient_with_phonon_enhancement_mJ_per_K2_per_mol_of_formula_units": 1.7, "states_of_both_spins_at_fermi_level_per_eV_per_atom": 0.2, "plasma_energy_eV": 2.2, "root_mean_square_fermi_speed_1e6_m_per_s": 0.34, "coupling_weighted_logarithmic_mean_phonon_energy_meV": 33, "coupling_weighted_root_mean_square_phonon_energy_meV": 37, "lambda_times_mean_square_phonon_energy_meV2": 290, "phonon_energy_below_which_half_of_lambda_lies_meV": 33, "highest_phonon_energy_meV": 65}, "structure": {"cell": {"a": 8.132, "b": 3.008, "c": 7.054, "beta": 119.44}, "sites": [["Cr", "4i", 0.1578, 0, 0.2047], ["P", "4i", 0.1447, 0, 0.5289], ["P", "4i", 0.3985, 0, 0.0963]], "relaxed_in": "r²SCAN", "starting_structure": "a measured one from the Crystallography Open Database"}, "ground_state": {"method": "r²SCAN", "program": "dft", "energy_above_hull_meV_per_atom": 79, "magnetic_order": "none"}, "notes_on_the_results": {"notes": ["The remaining notes are on the crystal's structure and ground state.", "Another structure of this formula, one built by analogy with a form of CrSb₂, in space group Pnnm, lies 68 meV per atom below the crystal."]}, "run_times": {"this_property": ["r²SCAN single point, 2 runs (6 atoms): 5 s (120 k-points) and 16 s (1,200 k-points) on 4 vCPUs (AMD EPYC).", "r²SCAN relaxation (6 atoms, 480 k-points, 4 steps): 8 s on 16 vCPUs (AMD EPYC).", "r²SCAN DFPT electron–phonon coupling with its ground state, Boltzmann resistivity and Eliashberg equations (6 atoms, 648 k-points, 24-point q-mesh, 12,288-point fine k- and q-mesh): 21 min on 60 vCPUs (Intel Xeon).", "Together these used 21 vCPU-hours."]}}